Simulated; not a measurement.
{"property": "migration barrier, by several methods", "host": "SiC", "host_structure": "4H", "defect": "interstitial P", "charge": 3, "unpaired_electrons": 0, "definition": "The highest point of the lowest path that was found on which the guest can travel without end in at least one direction, counted from the defect's lowest form (a form is a relaxed local minimum), at a fixed charge and spin. As for diffusion in equilibrium, the path needn't pass through that form, though a guest that starts there has to get out of it first. The guest may take a host atom's site while that atom stays beside it (within 3.3 Å for the lowest form, unless the path has a lower one, and about 4.7 Å on the way, or 0.3 Å more in the larger cell). It leaves out the energy to form the defect, and any trapping at others. That path is r²SCAN's, for travel within the (0 0 1) plane. A rough first look in r²SCAN tried the charges +3, +1, 0 and −1. This one was taken as the lowest of those over part of the gap. It needn't be the stable one at a given Fermi level.", "in_every_method": "The structures are r²SCAN's, in fixed supercells on the host's r²SCAN lattice, and the other methods' values are at those. A method shares the doubts of those that it builds on. There is no zero-point, thermal or spin–orbit term, and the two functionals have no added dispersion term. The values are for supercells with no spin polarisation, and a state with opposite moments on two parts of the defect can be lower. A charged cell has a uniform background, and no correction, which would nearly cancel in a barrier.", "check_against_measurements": "Only the two functionals were set against measurements of anything like this defect. The search can miss a lower form or path, which no later method would mend, and a measured barrier can include trapping or be along a harder direction.", "methods": [{"method": "r²SCAN", "program": "dft", "how": "Plane-wave PAW DFT, on the host's r²SCAN lattice, with the supercell fixed and all atoms free. Forms were relaxed from many starts and joined by climbing-image elastic bands, in r²SCAN at 420 eV, in 96 sites with one mean-value k-point. The search then went on from its low forms and hops in 400 sites with one mean-value k-point. In all it took 164 relaxations and 169 bands in r²SCAN. r²SCAN's barrier is from single points on the deciding structures, at 520 eV with 2×2×2 k-points. Those runs were made earlier, and aren't among the times below.", "known_error": "It missed 10 loosely measured barriers of interstitials, most in nitrides, by 0.43 eV on average (at worst 1.15 too low).", "barrier_eV": 1.57}, {"method": "HSE06", "program": "dft", "how": "r²SCAN's value, plus the change from r²SCAN to HSE06 in self-consistent single points, in 96 sites at 520 eV with one mean-value k-point.", "known_error": "With its own structures it did about as well as r²SCAN on those.", "barrier_eV": 1.39}, {"method": "RPA+ on r²SCAN's orbitals", "program": "dft", "how": "r²SCAN's value, plus the change from r²SCAN to exact exchange with random-phase correlation and a local short-range correction, evaluated once on r²SCAN's orbitals. That is for the whole cell of 96 sites at 500 eV, without the cores' correlation, at the one k-point (½, ½, 0).", "known_error": "It wasn't checked on this sort of defect, and was no nearer than r²SCAN to other guests' measured barriers. Another k-point moved its change by up to 0.24 eV in a test with a small gap, and by 0.03 or less in four others.", "barrier_eV": 1.51, "each_run_with_its_scf": ["9.1 minutes on 32 vCPUs, with 19 GiB", "10.3 minutes on 32 vCPUs, with 19 GiB"]}, {"method": "RPA+ on HSE06's orbitals", "program": "dft", "how": "HSE06's value, plus the change from HSE06 to exact exchange with random-phase correlation and a local short-range correction, evaluated once on HSE06's orbitals. That is for the whole cell of 96 sites at 500 eV, without the cores' correlation, at the one k-point (½, ½, 0).", "known_error": "It wasn't checked on this sort of defect, and was no nearer than r²SCAN to other guests' measured barriers. Other k-points moved its change by up to 0.05 eV in five hops in Si and Ge.", "barrier_eV": 1.48, "each_run_with_its_scf": ["11.2 minutes on 32 vCPUs, with 24 GiB", "11.9 minutes on 32 vCPUs, with 24 GiB"]}, {"method": "CCSD(T) embedded in RPA+", "program": "dft", "how": "The value in RPA+ on HSE06's orbitals, plus the change when coupled cluster with singles, doubles and perturbative triples replaces it for 58 electrons on and around 1 P, 7 C and 9 Si, in the same cell and at the same k-point. It keeps about 8 to 11 virtual natural orbitals for each occupied one, with an MP2 correction for more. The rest of the crystal stays in RPA+.", "known_error": "It wasn't checked on this sort of defect, and was no nearer than r²SCAN to other guests' measured barriers. A larger region or more virtual orbitals moved it by up to 0.03 eV in five simple closed-shell hops.", "doubts": ["Some of these results are doubtful; see the notes after them."], "barrier_eV": 1.4, "each_run_with_its_scf_and_rpa": ["32.1 minutes on 32 vCPUs, with 38 GiB", "35.0 minutes on 32 vCPUs, with 37 GiB"], "notes_on_the_results": {"doubts": ["The region's orbitals weren't clearly set apart from the rest in both structures, so the two regions may not be alike."]}}], "warnings_in_those_runs": {"correlation_precision": "With these settings, the correlated method runs partly below double precision."}, "structures": {"about": "r²SCAN's places in the smaller cell, in Å, of the atoms near the change, at the minimum and then at the saddle, where like atoms are paired by nearness. The saddle needn't lie beside the minimum, so the arrows needn't show a single hop, and an atom's periodic image may be nearer to the guest than the place that is shown. A star marks CCSD(T)'s region.", "unit_cell_ang": [[3.078, 0.0, 0.0], [-1.539, 2.665, 0.0], [0.0, 0.0, 10.077]], "supercell_ang": [[0.0, 0.0, 10.077], [0.0, 10.661, 0.0], [-9.233, -5.33, 0.0]], "atoms": ["P* 0.00 0.00 0.00 → -0.81 -0.54 1.57", "C* 2.98 -0.45 -0.33 → 0.02 0.02 0.06", "C* 3.13 0.57 0.41 → 3.06 0.00 0.01", "C* -0.04 -1.81 2.56 → 0.00 -1.69 2.62", "C* -1.61 0.91 2.56 → -1.48 0.87 2.51", "Si* 3.02 -2.05 0.67 → 3.07 -1.76 0.64", "Si* 3.03 -0.09 -2.20 → 3.05 -0.01 -1.88", "Si* 1.49 1.25 0.89 → 1.60 0.93 0.66", "Si* -0.05 -0.01 -2.16 → -0.05 0.00 -1.95", "Si* -0.03 -2.02 0.73 → -0.01 -2.00 0.18", "Si* -1.77 1.02 0.72 → -1.77 1.04 0.43", "Si* -1.58 -0.89 3.16 → -1.78 -1.01 3.42", "Si* 4.84 1.10 0.78 → 4.60 0.90 0.64", "C* 3.03 -1.86 -2.62 → 3.06 -1.78 -2.53", "Si* -3.07 -1.73 0.64 → -3.07 -1.76 0.66", "C* 4.59 -2.69 -0.02 → 4.58 -2.67 0.00", "C* 1.48 -2.78 -0.02 → 1.59 -2.72 -0.04", "C -1.59 -2.70 0.00 → -1.62 -2.75 -0.07", "C -3.11 -1.77 2.52 → -3.18 -1.82 2.56", "C 1.50 0.93 2.66 → 1.53 0.90 2.54", "C -3.14 0.02 0.00 → -3.18 0.01 -0.04", "Si 1.49 -0.90 3.15 → 1.59 -0.86 3.22", "Si -0.09 1.82 3.20 → 0.03 1.82 3.19", "C 1.51 0.89 -2.59 → 1.50 0.88 -2.48", "C 4.58 0.87 -2.52 → 4.57 0.88 -2.51", "C 1.50 2.80 -0.01 → 1.51 2.67 0.01", "C 3.04 -1.78 2.50 → 3.05 -1.78 2.52", "C -0.04 -1.82 -2.57 → -0.04 -1.80 -2.47", "C -1.61 0.89 -2.56 → -1.59 0.89 -2.49", "C -1.61 2.72 0.00 → -1.58 2.75 -0.03", "Si 1.49 -2.72 -1.94 → 1.56 -2.71 -1.95", "C 6.11 0.02 0.02 → 6.11 0.00 -0.01", "Si 4.58 -2.70 -1.93 → 4.59 -2.67 -1.90"]}, "run_times": ["r²SCAN single point, in the DFT code, 2 runs (97 atoms): 6 to 8 s each on 16 vCPUs (AMD EPYC, Intel Xeon).", "HSE06 single point, in the DFT code, 2 runs (97 atoms): 20 to 27 s each on 16 vCPUs (AMD EPYC).", "RPA+ single point on r²SCAN's orbitals, in the DFT code, 2 runs (97 atoms): 545 to 620 s each on 32 vCPUs (AMD EPYC).", "RPA+ single point on HSE06's orbitals, in the DFT code, 2 runs (97 atoms): 675 to 718 s each on 32 vCPUs (AMD EPYC).", "CCSD(T) within RPA+ single point on HSE06's orbitals, in the DFT code, 2 runs (97 atoms): 1,931 to 2,099 s each on 32 vCPUs (AMD EPYC)."]}